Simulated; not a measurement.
{"formula": "Hf5PdSb3", "space_group": "P6_3/mcm", "property": "relaxed structure and formation energy", "method": {"name": "r²SCAN", "program": "dft", "known_error": "On compounds other than oxides and halides in our tests, it missed measured formation enthalpies by 0.06 eV per atom and volumes by 1.6% on average. Its competing phases and elements may have used any of our builds. Put on one zero, their energies agreed within 0.13 meV per atom in nine of ten, but about one magnetic run in fifty ended in another state."}, "notes": ["A learned potential took the relaxation's first steps, and DFT finished it. No distortion of lower symmetry was looked for, except any that an order of spins or orbitals brings, so the crystal may be unstable against one.", "The values with spin–orbit coupling rest on a further run, with no atom moved. All the others leave it out.", "The hull is built from a list of measured and predicted phases of these elements, in the same method. Most of those were relaxed by a learned potential and then loosely by DFT, which in a few left the potential's cell as it was.", "In our tests the cohesive energies of 22 transition metals missed by 0.4 eV per atom on average, and a compound carries its elements' errors in proportion.", "The states at the Fermi level are averaged over about 0.1 eV.", "A label such as Hf1 counts that element's sites, in the structure's order.", "The formation energy is relative to hcp Hf, fcc Pd (ferromagnetic in r²SCAN, unlike the real metal; the moments lower that metal by about 10 meV per Pd atom) and rhombohedral Sb.", "Our list of phases has no other structure of this formula, so none was compared."], "structure": {"cell": {"a": 8.621, "c": 5.737}, "sites": [["Hf", "4d", "1/3", "2/3", 0], ["Hf", "6g", 0.2724, 0, 0.25], ["Pd", "2b", 0, 0, 0], ["Sb", "6g", 0.6164, 0, 0.25]], "relaxed_in": "r²SCAN", "before_relaxation": {"source": "a guess, made by putting other elements into another crystal's structure, and relaxing or resizing it with learned potentials", "space_group": "P6_3/mcm", "cell": {"a": 8.608, "c": 5.736}, "sites": [["Hf", "4d", "1/3", "2/3", 0], ["Hf", "6g", 0.2724, 0, 0.25], ["Pd", "2b", 0, 0, 0], ["Sb", "6g", 0.6164, 0, 0.25]]}}, "values": {"formation_energy_eV_per_atom": -0.609, "energy_above_hull_meV_per_atom": 10, "cohesive_energy_eV_per_atom": 5.45, "band_gap_eV": 0.0, "states_at_fermi_level_per_eV_per_atom": 0.58, "unenhanced_sommerfeld_coefficient_mJ_per_K2_per_mol_of_atoms": 1.37, "density_g_per_cm3": 12.27, "volume_Å3_per_atom": 20.51, "magnetic_order": "none", "formation_energy_with_spin_orbit_eV_per_atom": -0.611, "band_gap_with_spin_orbit_eV": 0.0, "states_at_fermi_level_with_spin_orbit_per_eV_per_atom": 0.59, "dimensions_of_bonding": 3, "is_polar": false, "nearest_neighbours_Å": {"Hf–Pd": 2.75, "Hf–Hf": 2.87, "Hf–Sb": 2.95}, "neighbours": {"Hf1": "8 Hf (2 at 2.87 and 6 at 3.48 Å) and 6 Sb at 3.04 Å", "Hf2": "2 Pd at 2.75 Å, 5 Sb (2 at 2.95, 1 at 2.97 and 2 at 3.02 Å) and 8 Hf (4 at 3.48 and 4 at 3.71 Å)", "Pd": "6 Hf at 2.75 Å and 2 Pd at 2.87 Å", "Sb": "9 Hf at 2.95 to 3.04 Å and 2 Sb at 3.50 Å"}, "shortest_distances_of_other_pairs_Å": {"Pd–Sb": 3.6}, "lowest_mixture_of_other_formulas": [{"formula": "Hf10PdSb5", "space_group": "I422", "share_of_atoms": 0.566, "formation_energy_eV_per_atom": -0.579, "structure_is_by_analogy": true}, {"formula": "HfSb", "space_group": "Cmcm", "share_of_atoms": 0.313, "formation_energy_eV_per_atom": -0.624, "structure_is_from": "the Materials Project"}, {"formula": "Hf3Pd5", "space_group": "P4/mmm", "share_of_atoms": 0.121, "formation_energy_eV_per_atom": -0.797, "structure_is_by_analogy": true}], "energy_above_that_mixture_meV_per_atom": 10}, "notes_on_the_results": {"notes": ["The relaxed crystal is itself among the listed phases, one built by analogy with a form of Hf₅NiSb₃.", "No lower state came from starting with parallel or opposed spins."]}, "run_times": {"relaxation_and_ground_state": ["The learned potential PET-MAD, first guess at the structure, which DFT may not use (18 atoms): 14 s on 4 vCPUs (AMD EPYC).", "r²SCAN single point, 6 runs (18 atoms): from 49 s (96 k-points, light settings) to 91 s (96 k-points, spin-polarised, light settings) on 4 vCPUs (Intel Xeon), summing to 6.5 min.", "r²SCAN single point, 6 runs: from 9 s (18 atoms, 96 k-points, spin-polarised, light settings) to 74 s (36 atoms, 48 k-points, spin-polarised, light settings) on 16 vCPUs, summing to 3.9 min.", "r²SCAN relaxation (18 atoms, 175 k-points, 5 steps): 9 s on 16 vCPUs (AMD EPYC).", "r²SCAN single point with band energies (18 atoms, 175 k-points, bands at 78 k-points): 35 s on 16 vCPUs (Intel Xeon).", "r²SCAN single point with density of states (18 atoms, 80 k-points, 640-point k-mesh for the density of states): 29 s on 16 vCPUs (Intel Xeon).", "r²SCAN+SOC single point with density of states (18 atoms, 80 k-points, 640-point k-mesh for the density of states): 77 s on 16 vCPUs (Intel Xeon).", "Together these used 2.1 vCPU-hours."]}}